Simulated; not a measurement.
{"formula": "MgAu2F8", "space_group": "P2_1/c", "property": "spin–orbit splittings at the band edges", "method": {"name": "r²SCAN with spin–orbit coupling", "program": "dft", "known_error": "In our tests on 11 semiconductors with no atom heavier than tellurium, r²SCAN's split-off energies were typically 5% under the measured ones (in Carrier and Wei, arXiv:cond-mat/0403409), while its gaps are usually too narrow, and its spin splittings have had only one test against measurement (Sakano et al., arXiv:1205.3005)."}, "notes": ["The bands, and so the gap, were made self-consistent with spin–orbit coupling, with no atom moved.", "The crystal has an inversion, which with time reversal keeps every level twofold, so no band's spins are split.", "Coordinates of k are in the reciprocal axes of the conventional cell.", "The remaining notes are on the crystal's structure and ground state.", "In our tests on compounds of Rh, Ir, Pd, Pt or Au with oxygen or a halogen, the gap in r²SCAN was typically 30 to 50% narrower than HSE06's, which may itself be too wide.", "With spin–orbit coupling a gap in r²SCAN is usually too narrow, so it needn't be nearer the real one than the gap without."], "caution": "The crystal's structure or ground state is in some doubt; see the notes after the results.", "values": {"r²SCAN_gap_without_the_coupling_eV": 2.57, "r²SCAN_gap_with_the_coupling_eV": 2.43, "valence_top_at": "zone-boundary point k = (0.5, 0.5, −0.5)", "conduction_bottom_at": "zone-boundary point k = (0.5, 0, 0)", "valence_spin_splitting_meV": 0, "valence_spin_splitting_coefficient_α_eV_Å": 0, "conduction_spin_splitting_meV": 0, "conduction_spin_splitting_coefficient_α_eV_Å": 0}, "structure": {"cell": {"a": 5.494, "b": 5.543, "c": 10.694, "beta": 109.55}, "sites": [["Mg", "2a", 0, 0, 0], ["Au", "4e", 0.3715, 0.206, 0.3363], ["F", "4e", 0.0739, 0.0986, 0.19], ["F", "4e", 0.1671, 0.2109, 0.4553], ["F", "4e", 0.3251, 0.6866, 0.521], ["F", "4e", 0.4287, 0.6974, 0.2788]], "relaxed_in": "r²SCAN", "starting_structure": "a measured one from the Crystallography Open Database"}, "ground_state": {"method": "r²SCAN", "program": "dft", "energy_above_hull_meV_per_atom": 0, "magnetic_order": "none"}, "notes_on_the_results": {"notes": ["Without the coupling, neither edge is a threefold level that lies clear of the other bands, so no split-off energy is given.", "The remaining notes are on the crystal's structure and ground state.", "Learned potentials relaxed some other structures of this formula and put them higher, and DFT didn't calculate them, so one may still be lower."]}, "run_times": {"this_property": ["r²SCAN+SOC single point with band energies (22 atoms, 36 k-points, with a search for the band edges over many further k-points): 29 s on 16 vCPUs (AMD EPYC)."]}}